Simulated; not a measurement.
{"material": "ScNiSi on CdZnTe₂(001)", "family": "metallic compounds on III–V and II–VI semiconductors", "design": {"semiconductor": "CdZnTe2", "face": "(001)", "contact": "ScNiSi"}, "name": "ScNiSi on CdZnTe₂(001)", "semiconductor": "CdZnTe2", "semiconductor_face": "(001)", "contact": "ScNiSi", "contact_structure": "relaxed from COD 1523283", "contact_space_group": "Pnma", "spin": "none, so any magnetic order is left out", "terminating_element": null, "segregated_element": null, "method": "Periodic cells of alternating semiconductor and contact, each with two interfaces and its own orientation of the contact, which takes the strain. The learned potential PET-MAD chose each cell's endings and arrangement. Our DFT code then relaxed all but the semiconductor's middle in r²SCAN (PAW, 480 eV). A barrier joins r²SCAN's Fermi level to the bulk's HSE06 band edges through the electrostatic potential in that middle, with spin–orbit coupling in the valence edge. It and the interface energy are means of the cell's two interfaces. The interface energy is against the bulk semiconductor and the strained contact, whose strain energy is the learned potential's, at the chemical potentials given, which are in the middle of any range that is left free, and against the pure element for any added atoms. That with no reservoir has each cell at the potentials that favour it least, of those that the two crystals allow with the difference between the two mixed elements held as given. A relaxation has settled once its forces are under 0.12 eV/Å and the next step promises under 0.03 eV, or once they are under 0.35 eV/Å and two steps have gained under 0.03 eV.", "check_against_measurements": {"summary": "This method failed its comparison with measurements on such contacts. Against 47 published barriers of cleanly laid contacts on III–V crystals, nearly all pure metals and two on an antimony-covered face, it was 0.30 eV off (root mean square), and 0.19 eV too low on average. The difference between two contacts on one crystal was 0.22 eV off, which is worse than the 0.17 eV of predicting none, though the difference between two semiconductors under one metal did beat that. These compounds, the ordered alloys and interface energies are unchecked. So these values are this method's, and aren't known to be a real contact's.", "properties": {}}, "notes": ["with one cell, the barrier is that of the arrangement found, and another search could give a different one", "every interface is clean and at 0 K; the search lets the outer 3 to 4 Å of each crystal mix, which for a reactive metal can take up most or all of the contact, as that may be only 11 Å thick", "the search is short and can miss the lowest arrangement, and the barriers have no image lowering or band bending", "the k-mesh is shifted to leave out the zone's centre, so states at a band's very edge aren't sampled; a negative barrier means that the Fermi level lies in the band, and its size is rough", "VASP supplied the band edges' small steps from the k-mesh to the true extrema, and the spin–orbit shift", "the two mixed elements' chemical potentials differ as the energies of formation of CdTe and ZnTe do, or as nearly as the contact allows", "CdZnTe₂ is an ordered crystal, which stands for the alloy with equal parts", "a parent compound's calculated gap is 0.2 to 0.4 eV too narrow, so this crystal's is probably narrower than the real alloy's", "the comparison with measurements above has no II–VI crystal; in a separate one, electron barriers on ZnS, ZnTe and CdTe were nearly 0.4 eV too low"], "caution": "Some of these results are doubtful; see the notes after them.", "electron_barrier_eV": 0.9, "hole_barrier_eV": 0.57, "hse06_band_gap_eV": 1.48, "interface_energy_J_per_m2": 0.15, "interface_energy_with_no_reservoir_J_per_m2": 1.78, "values_are": "means over the cells", "cells_without_a_result": 0, "barrier_standard_error_eV": 0.14, "barrier_standard_error_is": "from the 0.14 eV by which such a contact's cells usually scatter", "chemical_potentials_against_the_elements_eV": {"Cd": -0.56, "Zn": -0.56, "Te": -0.56, "Sc": -0.92, "Ni": -0.92, "Si": -0.92}, "cells": [{"contact_face": "(001)", "contact_strains_percent": [5.6, -1.5], "area_angstrom2": 79.8, "formula": "Cd16Ni24Sc31Si24Te38Zn16", "electron_barrier_eV": 0.9, "hole_barrier_eV": 0.57, "interface_energy_J_per_m2": 0.15, "rough_electron_barriers_at_the_semiconductors_upper_and_lower_faces_from_the_field_in_its_middle_eV": [0.85, 0.96], "k_mesh": [4, 2, 1], "largest_force_eV_per_angstrom": 0.057, "relaxation_settled": true, "thickest_mixed_layer_angstrom": 1.1, "contact_atoms": 79, "contact_atoms_over_3.6_angstrom_from_the_semiconductors": 60, "structure_from_the_learned_potential": {"lattice_angstrom": [[4.468, 4.468, 0.0], [-8.936, 8.936, 0.0], [5.158, -0.659, 43.81]], "species": ["Si", "Si", "Si", "Ni", "Ni", "Ni", "Ni", "Ni", "Ni", "Si", "Si", "Si", "Sc", "Sc", "Sc", "Sc", "Sc", "Sc", "Te", "Te", "Te", "Te", "Te", "Te", "Cd", "Cd", "Cd", "Cd", "Te", "Te", "Te", "Te", "Zn", "Zn", "Zn", "Zn", "Te", "Te", "Te", "Te", "Cd", "Cd", "Cd", "Cd", "Te", "Te", "Te", "Te", "Zn", "Zn", "Zn", "Zn", "Te", "Te", "Te", "Te", "Cd", "Cd", "Cd", "Cd", "Te", "Te", "Te", "Te", "Zn", "Zn", "Zn", "Zn", "Te", "Te", "Te", "Te", "Cd", "Cd", "Cd", "Cd", "Te", "Te", "Te", "Te", "Zn", "Zn", "Te", "Te", "Te", "Sc", "Te", "Zn", "Zn", "Sc", "Sc", "Sc", "Sc", "Sc", "Sc", "Si", "Ni", "Ni", "Si", "Si", "Ni", "Ni", "Ni", "Ni", "Si", "Si", "Si", "Sc", "Sc", "Sc", "Sc", "Sc", "Sc", "Si", "Si", "Si", "Ni", "Ni", "Ni", "Ni", "Ni", "Ni", "Si", "Si", "Si", "Sc", "Sc", "Sc", "Sc", "Sc", "Sc", "Si", "Si", "Si", "Ni", "Ni", "Ni", "Ni", "Ni", "Ni", "Si", "Si", "Si", "Sc", "Sc", "Sc", "Sc", "Sc", "Sc"], "cartesian_positions_angstrom": [[1.98, 4.153, -17.575], [-3.968, 10.111, -17.543], [-0.991, 7.14, -17.54], [-2.797, 5.355, -17.439], [0.2, 2.372, -17.449], [-5.751, 8.321, -17.431], [-2.574, 8.525, -16.471], [0.429, 5.583, -16.472], [-5.56, 11.502, -16.472], [-1.305, 3.87, -16.395], [-7.27, 9.789, -16.388], [-4.281, 6.818, -16.35], [3.37, 5.478, -15.46], [-2.659, 11.532, -15.377], [0.389, 8.512, -15.373], [1.064, 3.297, -14.98], [-4.86, 9.184, -14.936], [-1.874, 6.222, -14.92], [0.828, 5.986, -13.936], [-5.172, 11.895, -13.936], [-2.148, 8.971, -13.925], [-0.13, 1.981, -12.881], [-6.036, 8.084, -12.655], [-3.082, 5.079, -12.63], [-6.806, 10.405, -11.094], [-2.368, 7.4, -11.028], [-2.111, 2.893, -11.007], [-2.105, 10.293, -10.915], [-4.512, 11.108, -9.464], [0.015, 6.734, -9.443], [-4.461, 6.702, -9.185], [0.038, 2.25, -9.175], [0.022, 8.886, -7.842], [-4.491, 8.981, -7.837], [-0.026, -0.067, -7.868], [0.026, 4.544, -7.844], [-2.234, 8.936, -6.376], [-6.702, 8.936, -6.376], [2.234, 4.468, -6.376], [-2.234, 4.468, -6.376], [-2.234, 6.702, -4.653], [-6.702, 6.702, -4.653], [2.234, 2.234, -4.653], [2.234, 6.702, -4.653], [0.0, 6.702, -2.929], [-4.468, 6.702, -2.929], [-4.468, 11.169, -2.929], [0.0, 2.234, -2.929], [0.0, 8.936, -1.464], [-4.468, 8.936, -1.464], [0.0, 0.0, -1.464], [0.0, 4.468, -1.464], [-2.234, 8.936, 0.0], [-6.702, 8.936, 0.0], [2.234, 4.468, 0.0], [-2.234, 4.468, 0.0], [-2.234, 6.702, 1.724], [-6.702, 6.702, 1.724], [2.234, 2.234, 1.724], [2.234, 6.702, 1.724], [0.0, 6.702, 3.447], [-4.468, 6.702, 3.447], [-4.468, 11.169, 3.447], [0.0, 2.234, 3.447], [0.0, 8.936, 4.912], [-4.468, 8.936, 4.912], [0.0, 0.0, 4.912], [0.0, 4.468, 4.912], [-2.234, 8.936, 6.376], [-6.702, 8.936, 6.376], [2.234, 4.468, 6.376], [-2.234, 4.468, 6.376], [-2.129, 6.71, 8.086], [-6.829, 6.71, 8.101], [2.264, 2.238, 8.119], [2.308, 6.686, 8.136], [0.066, 2.434, 9.862], [-4.482, 10.933, 9.914], [0.006, 6.49, 9.872], [-4.484, 6.89, 9.832], [-4.199, 4.437, 10.42], [-8.896, 8.929, 10.472], [2.395, 4.676, 12.42], [-6.77, 8.503, 12.682], [-2.705, 4.45, 12.701], [-4.658, 6.618, 12.758], [-2.31, 8.936, 13.509], [0.925, 6.41, 13.737], [-4.813, 12.2, 13.798], [1.147, 3.427, 14.747], [-4.987, 9.43, 14.787], [-1.829, 6.281, 14.791], [-2.632, 11.482, 15.308], [0.242, 8.608, 15.307], [3.293, 5.626, 15.422], [-4.378, 6.875, 15.872], [0.46, 5.734, 16.041], [-5.527, 11.683, 16.072], [-1.28, 3.923, 16.086], [-7.342, 9.965, 16.099], [-2.626, 8.616, 16.169], [-5.786, 8.432, 17.124], [-2.82, 5.474, 17.124], [0.148, 2.471, 17.254], [1.904, 4.22, 17.304], [-1.045, 7.21, 17.308], [-4.034, 10.194, 17.313], [1.725, 7.042, 18.062], [-1.24, 10.005, 18.039], [-4.21, 12.972, 18.063], [-0.505, 4.808, 18.662], [-3.483, 7.762, 18.614], [-6.443, 10.745, 18.664], [-3.294, 4.993, 19.405], [-6.256, 7.954, 19.405], [-0.328, 1.987, 19.455], [-0.564, 7.706, 19.552], [-3.538, 10.681, 19.555], [2.404, 4.721, 19.544], [-1.852, 3.46, 20.562], [-4.823, 6.427, 20.553], [-7.791, 9.401, 20.561], [0.883, 6.172, 20.705], [-2.099, 9.145, 20.693], [-5.075, 12.133, 20.704], [-1.91, 6.363, 21.469], [-4.881, 9.337, 21.466], [1.072, 3.384, 21.473], [0.323, 8.597, 22.054], [-2.648, 11.572, 22.051], [3.302, 5.616, 22.061], [-1.356, 3.94, 22.825], [-4.333, 6.914, 22.816], [-7.307, 9.897, 22.819], [0.383, 5.672, 22.957], [-2.591, 8.651, 22.954], [-5.57, 11.637, 22.957], [-2.805, 5.464, 23.988], [-5.781, 8.445, 23.976], [0.172, 2.492, 23.987], [-1.055, 7.207, 24.107], [-4.036, 10.189, 24.099], [1.916, 4.236, 24.108], [1.733, 7.024, 24.864], [-1.238, 9.999, 24.857], [-4.22, 12.996, 24.857], [-0.507, 4.79, 25.481], [-3.483, 7.755, 25.458], [-6.46, 10.748, 25.46]]}, "structure_relaxed_in_r2scan": {"lattice_angstrom": [[4.468, 4.468, 0.0], [-8.936, 8.936, 0.0], [5.162, -0.659, 43.77]], "species": ["Si", "Si", "Si", "Ni", "Ni", "Ni", "Ni", "Ni", "Ni", "Si", "Si", "Si", "Sc", "Sc", "Sc", "Sc", "Sc", "Sc", "Te", "Te", "Te", "Te", "Te", "Te", "Cd", "Cd", "Cd", "Cd", "Te", "Te", "Te", "Te", "Zn", "Zn", "Zn", "Zn", "Te", "Te", "Te", "Te", "Cd", "Cd", "Cd", "Cd", "Te", "Te", "Te", "Te", "Zn", "Zn", "Zn", "Zn", "Te", "Te", "Te", "Te", "Cd", "Cd", "Cd", "Cd", "Te", "Te", "Te", "Te", "Zn", "Zn", "Zn", "Zn", "Te", "Te", "Te", "Te", "Cd", "Cd", "Cd", "Cd", "Te", "Te", "Te", "Te", "Zn", "Zn", "Te", "Te", "Te", "Sc", "Te", "Zn", "Zn", "Sc", "Sc", "Sc", "Sc", "Sc", "Sc", "Si", "Ni", "Ni", "Si", "Si", "Ni", "Ni", "Ni", "Ni", "Si", "Si", "Si", "Sc", "Sc", "Sc", "Sc", "Sc", "Sc", "Si", "Si", "Si", "Ni", "Ni", "Ni", "Ni", "Ni", "Ni", "Si", "Si", "Si", "Sc", "Sc", "Sc", "Sc", "Sc", "Sc", "Si", "Si", "Si", "Ni", "Ni", "Ni", "Ni", "Ni", "Ni", "Si", "Si", "Si", "Sc", "Sc", "Sc", "Sc", "Sc", "Sc"], "cartesian_positions_angstrom": [[1.973, 4.148, -17.577], [-3.979, 10.111, -17.551], [-0.999, 7.137, -17.552], [-2.749, 5.395, -17.424], [0.229, 2.407, -17.455], [-5.723, 8.363, -17.43], [-2.613, 8.492, -16.508], [0.385, 5.549, -16.506], [-5.569, 11.493, -16.496], [-1.327, 3.836, -16.383], [-7.286, 9.782, -16.381], [-4.317, 6.796, -16.344], [3.371, 5.509, -15.476], [-2.632, 11.537, -15.393], [0.395, 8.514, -15.394], [1.077, 3.29, -14.977], [-4.851, 9.195, -14.939], [-1.891, 6.238, -14.916], [0.826, 5.98, -13.991], [-5.154, 11.919, -13.979], [-2.141, 8.975, -13.954], [-0.159, 1.994, -12.882], [-6.041, 8.079, -12.67], [-3.091, 5.056, -12.642], [-6.861, 10.373, -11.098], [-2.37, 7.417, -11.016], [-2.088, 2.923, -10.957], [-2.113, 10.3, -10.886], [-4.541, 11.104, -9.482], [0.026, 6.723, -9.45], [-4.458, 6.696, -9.168], [0.048, 2.247, -9.155], [0.023, 8.87, -7.838], [-4.496, 8.988, -7.837], [-0.027, -0.076, -7.854], [0.024, 4.545, -7.825], [-2.234, 8.936, -6.376], [-6.702, 8.936, -6.376], [2.234, 4.468, -6.376], [-2.234, 4.468, -6.376], [-2.234, 6.702, -4.653], [-6.702, 6.702, -4.653], [2.234, 2.234, -4.653], [2.234, 6.702, -4.653], [0.0, 6.702, -2.929], [-4.468, 6.702, -2.929], [-4.468, 11.169, -2.929], [0.0, 2.234, -2.929], [0.0, 8.936, -1.464], [-4.468, 8.936, -1.464], [0.0, 0.0, -1.464], [0.0, 4.468, -1.464], [-2.234, 8.936, 0.0], [-6.702, 8.936, 0.0], [2.234, 4.468, 0.0], [-2.234, 4.468, 0.0], [-2.234, 6.702, 1.724], [-6.702, 6.702, 1.724], [2.234, 2.234, 1.724], [2.234, 6.702, 1.724], [0.0, 6.702, 3.447], [-4.468, 6.702, 3.447], [-4.468, 11.169, 3.447], [0.0, 2.234, 3.447], [0.0, 8.936, 4.912], [-4.468, 8.936, 4.912], [0.0, 0.0, 4.912], [0.0, 4.468, 4.912], [-2.234, 8.936, 6.376], [-6.702, 8.936, 6.376], [2.234, 4.468, 6.376], [-2.234, 4.468, 6.376], [-2.127, 6.707, 8.077], [-6.84, 6.712, 8.096], [2.251, 2.238, 8.109], [2.288, 6.688, 8.129], [0.053, 2.448, 9.856], [-4.491, 10.952, 9.905], [0.002, 6.488, 9.866], [-4.485, 6.874, 9.826], [-4.194, 4.432, 10.438], [-8.932, 8.944, 10.434], [2.428, 4.717, 12.522], [-6.754, 8.466, 12.708], [-2.705, 4.458, 12.729], [-4.586, 6.678, 12.779], [-2.288, 8.951, 13.495], [0.935, 6.438, 13.829], [-4.793, 12.197, 13.874], [1.123, 3.409, 14.797], [-4.958, 9.424, 14.8], [-1.828, 6.305, 14.813], [-2.592, 11.482, 15.342], [0.247, 8.644, 15.345], [3.309, 5.633, 15.485], [-4.34, 6.91, 15.96], [0.437, 5.706, 16.102], [-5.546, 11.674, 16.126], [-1.312, 3.918, 16.06], [-7.339, 9.934, 16.07], [-2.576, 8.669, 16.134], [-5.801, 8.43, 17.162], [-2.823, 5.448, 17.161], [0.157, 2.478, 17.271], [1.88, 4.195, 17.326], [-1.068, 7.203, 17.314], [-4.044, 10.175, 17.313], [1.72, 7.036, 18.048], [-1.246, 10.001, 18.048], [-4.215, 12.966, 18.049], [-0.524, 4.794, 18.646], [-3.487, 7.755, 18.597], [-6.459, 10.727, 18.648], [-3.306, 4.972, 19.415], [-6.277, 7.941, 19.413], [-0.34, 1.975, 19.459], [-0.583, 7.709, 19.547], [-3.537, 10.666, 19.544], [2.403, 4.72, 19.541], [-1.864, 3.446, 20.566], [-4.841, 6.407, 20.546], [-7.802, 9.386, 20.564], [0.879, 6.18, 20.688], [-2.104, 9.146, 20.684], [-5.069, 12.129, 20.682], [-1.905, 6.363, 21.468], [-4.882, 9.344, 21.462], [1.075, 3.392, 21.461], [0.324, 8.598, 22.034], [-2.649, 11.578, 22.032], [3.306, 5.618, 22.039], [-1.347, 3.948, 22.802], [-4.327, 6.919, 22.787], [-7.299, 9.907, 22.796], [0.381, 5.671, 22.936], [-2.606, 8.645, 22.931], [-5.576, 11.633, 22.932], [-2.8, 5.469, 23.969], [-5.769, 8.451, 23.96], [0.18, 2.5, 23.965], [-1.063, 7.2, 24.089], [-4.046, 10.186, 24.08], [1.912, 4.232, 24.089], [1.725, 7.017, 24.838], [-1.246, 9.993, 24.831], [-4.228, 12.99, 24.827], [-0.51, 4.782, 25.439], [-3.484, 7.754, 25.416], [-6.466, 10.749, 25.418]]}}], "notes_on_the_results": {"notes": ["in cell 1 the two interfaces together are rich in the semiconductor's anions, as the search could choose among a face's endings and add atoms; a real contact with fewer to draw on could have another barrier", "the search could add or remove atoms at the chemical potentials given, as if from a reservoir, and the interface energy includes what that gained; had the two crystals been their only source, with pure elements left over or the alloy's proportions shifted, the same cells would give 1.78 J/m², or less if those elements reacted in turn", "along (001) this ordered alloy is a stack of pure planes, and the search tried only three of each face's four endings, so which parent compound's layer meets the contact, and a surplus of up to a plane, may come from that limit or from only a slight preference"]}, "run_times": ["structure search with the learned potential PET-MAD (149 atoms): 1,098 s on 16 vCPUs (AMD EPYC).", "r²SCAN relaxation in our DFT code (149 atoms): 217 s on 16 vCPUs (AMD EPYC).", "r²SCAN single point in our DFT code (149 atoms): 831 s on 16 vCPUs (AMD EPYC)."]}